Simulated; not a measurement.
{"formula": "Ca2MnNpO6", "space_group": "R-3", "property": "orbital make-up of the electronic states", "method": {"name": "r²SCAN+U (U = 1.7 eV on Mn and 1 eV on Np), with Löwdin's projections of the states", "program": "dft", "known_error": "We haven't tested it with a U on an f shell, and without a U another choice of orbitals often changes a share by 10 to 60% of itself, and typically moves a centre by 0.1 eV, or by 0.3 for an early metal's d and 0.7 for a metal's p."}, "notes": ["The DFT code projects the states on free atoms' orbitals, made orthogonal by Löwdin's method, and our own script averages over energy, so counts and shares are approximate.", "A shell's centre is the mean energy of the middle 80% of its filled states, over all its element's atoms, and its marks are the means around their 10% and 90% points. Its count includes its share of the bonds, so a formally empty shell has one too.", "What a shell has below the lowest energy that is counted, as in the 2s bands of N, O and F, is left out, so its count can be short.", "Energies are from the valence-band top, and states are counted down to −12 eV. A shell may have gaps between its marks, so its centre is a mean and needn't be a level. Weight in a distant band can pull a mark far out, and the centre too.", "The U lowers the filled states of the shell that it acts on and raises the empty ones, so these figures depend on its size.", "In reality the 5f states of Np are much changed by spin–orbit coupling and by correlation, which are left out, so their figures are only a rough guide.", "The shares of the highest filled and the lowest empty state are means over any states that are degenerate with them. Those within 0.3 eV can differ, since a flatter band nearby can outweigh that state.", "The rest of the states lies in shells that aren't named, such as most elements' outer s, or in no orbital, as between the atoms. Most metals' empty p shells aren't projected on, so their neighbours' counts and shares take in part of that weight.", "The empty d shell of Ca is projected on for the shares, and not for the counts.", "The d shells of Ca and Np are wide enough to take in part of the neighbours' states, so their weight in the filled states can be too high.", "The remaining notes are on the crystal's structure and ground state.", "The ground state's moments on neptunium are the spins alone, without the orbital moments that spin–orbit coupling brings. The real moments on neptunium, and their order, may be quite different, or they may vanish.", "In our tests on oxides, the gap in r²SCAN with a U missed measured ones by 0.5 eV on average, and was about as often too wide as too narrow.", "r²SCAN+U can choose the wrong magnetic order, or give one to a crystal that really has none."], "caution": "The crystal's structure or ground state is in some doubt; see the notes after the results.", "structure": {"cell": {"a": 5.735, "c": 13.953}, "sites": [["Ca", "6c", 0, 0, 0.2293], ["Mn", "3a", 0, 0, 0], ["Np", "3b", 0, 0, 0.5], ["O", "18f", 0.0039, 0.4045, 0.7546]], "relaxed_in": "r²SCAN+U (U = 1.7 eV on Mn and 1 eV on Np)", "starting_structure": "a calculated one from the Alexandria database"}, "values": {"filled_shells": {"Mn 3d": {"electrons_per_atom": 5.1, "centre_eV": -2.83, "lower_mark_eV": -5.2, "upper_mark_eV": -0.3}, "Np 6d": {"electrons_per_atom": 1.7, "centre_eV": -4.73, "lower_mark_eV": -5.6, "upper_mark_eV": -3.3}, "Np 5f": {"electrons_per_atom": 3.6, "centre_eV": -2.64, "lower_mark_eV": -4.4, "upper_mark_eV": -0.9}, "O 2p": {"electrons_per_atom": 4.9, "centre_eV": -3.58, "lower_mark_eV": -5.3, "upper_mark_eV": -2.1}}, "shares_within_0.3_eV_of_the_valence_band_top_percent": {"Mn 3d": 44, "O 2p": 31, "Np 5f": 18, "Np 6d": 1, "Ca 3d": 1, "the rest": 6}, "shares_within_0.3_eV_of_the_conduction_band_bottom_percent": {"Np 5f": 80, "O 2p": 13, "Ca 3d": 1, "Mn 3d": 1, "the rest": 5}, "shares_of_the_highest_filled_state_percent": {"Mn 3d": 53, "O 2p": 38, "Ca 3d": 1, "Np 6d": 1, "the rest": 6}, "shares_of_the_lowest_empty_state_percent": {"Np 5f": 82, "O 2p": 9, "the rest": 9}, "other_spins_edge_below_the_valence_band_top_eV": 1.83, "other_spins_edge_above_the_conduction_band_bottom_eV": 0.56, "top_and_bottom_have_opposite_spins": false}, "ground_state": {"method": "r²SCAN+U", "program": "dft", "energy_above_hull_meV_per_atom": 82, "magnetic_order": "ferromagnetic"}, "notes_on_the_results": {"notes": ["The remaining notes are on the crystal's structure and ground state.", "The electrons with a U may settle in several states, and this is the lowest that a search found in this cell."]}, "run_times": {"this_property": ["r²SCAN+U single point with density of states, 2 runs (10 atoms, 6×6×6 k-mesh, 12×12×12 k-mesh for the density of states, spin-polarised): 48 to 54 s each on 16 vCPUs (Intel Xeon).", "Of these, the runs added for the analysis of the shells (methods run: r²SCAN+U) used 13 vCPU-minutes.", "Of these, the runs added for the analysis of the band edges (methods run: r²SCAN+U) used 14 vCPU-minutes.", "A calculation may also rest on runs that weren't added for it."]}}